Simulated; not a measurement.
{"formula": "K4Hf5O12", "space_group": "P-3m1", "property": "orbital make-up of the electronic states", "method": {"name": "r²SCAN, with Löwdin's projections of the states", "program": "our DFT code", "known_error": "In our tests on 61 crystals, our DFT code and VASP agreed within 0.05 eV on a centre and 1 point on a share nine times in ten, but another choice of orbitals often changes a share by 10 to 60% of itself, and typically moves a centre by 0.1 eV, or by 0.3 for an early metal's d and 0.7 for a metal's p."}, "notes": ["Our DFT code projects the states on free atoms' orbitals, made orthogonal by Löwdin's method, and our own script averages over energy, so counts and shares are approximate.", "A shell's centre is the mean energy of the middle 80% of its filled states, over all its element's atoms, and its marks are the means around their 10% and 90% points. Its count includes its share of the bonds, so a formally empty shell has one too.", "What a shell has below the lowest energy that is counted, as in the 2s bands of N, O and F, is left out, so its count can be short.", "Energies are from the valence-band top, and states are counted down to −12 eV, or −17 for K 3p. A shell may have gaps between its marks, so its centre is a mean and needn't be a level. Weight in a distant band can pull a mark far out, and the centre too.", "The shares of the highest filled and the lowest empty state are means over any states that are degenerate with them. Those within 0.3 eV can differ, since a flatter band nearby can outweigh that state.", "The rest of the states lies in shells that aren't named, such as most elements' outer s, or in no orbital, as between the atoms. At the lowest empty state it is so large that the named shells are a poor description. Most metals' empty p shells aren't projected on, so their neighbours' counts and shares take in part of that weight.", "These states are calculated without spin–orbit coupling, which would split Hf 5d.", "The remaining notes are on the crystal's structure and ground state.", "The gap in r²SCAN is typically 20 to 30% too narrow, by our tests."], "structure": {"cell": {"a": 5.786, "c": 10.372}, "sites": [["K", "2c", 0, 0, 0.3221], ["K", "2d", "1/3", "2/3", 0.1126], ["Hf", "1a", 0, 0, 0], ["Hf", "2d", "1/3", "2/3", 0.4762], ["Hf", "2d", "1/3", "2/3", 0.7835], ["O", "6i", 0.1651, 0.8349, 0.8787], ["O", "6i", 0.4904, 0.5096, 0.6227]], "relaxed_in": "r²SCAN", "starting_structure": "a calculated one from the Materials Project"}, "values": {"filled_shells": {"K 3p": {"electrons_per_atom": 6.0, "centre_eV": -11.92, "lower_mark_eV": -12.2, "upper_mark_eV": -11.6}, "Hf 5d": {"electrons_per_atom": 1.8, "centre_eV": -3.11, "lower_mark_eV": -4.5, "upper_mark_eV": -1.6}, "O 2p": {"electrons_per_atom": 5.0, "centre_eV": -2.22, "lower_mark_eV": -4.1, "upper_mark_eV": -0.7}}, "shares_within_0.3_eV_of_the_valence_band_top_percent": {"O 2p": 97, "Hf 5d": 1, "the rest": 2}, "shares_within_0.3_eV_of_the_conduction_band_bottom_percent": {"Hf 5d": 47, "O 2p": 15, "the rest": 38}, "shares_of_the_highest_filled_state_percent": {"O 2p": 99, "the rest": 1}, "shares_of_the_lowest_empty_state_percent": {"Hf 5d": 38, "O 2p": 11, "the rest": 51}}, "ground_state": {"method": "r²SCAN", "program": "our DFT code", "energy_above_hull_meV_per_atom": 0, "magnetic_order": "none"}, "notes_on_the_results": {"notes": ["The highest energy at which K 3p holds most of the states is −11.57 eV, and the next band begins 0.70 eV above that."]}, "run_times": {"this_property": ["Our DFT code, r²SCAN single point with density of states (21 atoms, 75 k-points, 726-point k-mesh for the density of states): 28 s on 16 vCPUs (AMD EPYC)."]}}